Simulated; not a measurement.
{"formula": "Cs2GeP4O13", "space_group": "P-1", "property": "effective masses", "method": {"name": "r²SCAN without spin–orbit coupling or phonons, as the bare bands' conductivity masses, averaged over each edge's carriers at 300 K", "program": "The DFT code and BoltzTraP2 26.3.1", "known_error": "We have no test on bands as narrow as its holes', whose masses depend strongly on the functional, and whose real carriers often hop as small polarons, while in our tests the electrons' masses of 12 semiconductors were 8% off HSE06's."}, "notes": ["A carrier's mass is the harmonic mean over directions.", "The distance to the next band is the least at one k-point, among the states within 0.1 eV of the edge.", "A density-of-states mass gives the effective density of states at 300 K, and can lie under the conductivity mass where a band isn't parabolic.", "Values are capped at 50 mₑ. A heavier mass is only rough, and the interpolation's noise can make it far too light.", "Coordinates of k are in the reciprocal axes of the conventional cell.", "The remaining notes are on the crystal's structure and ground state.", "The gap in r²SCAN is typically 20 to 30% too narrow, by our tests."], "caution": "Some of these results are doubtful; see the notes after them.", "values": {"electron_mass_mₑ": 0.82, "electron_masses_by_direction_mₑ": {"at 13° from a": 0.63, "at 20° from the normal to the ac plane": 0.82, "at 13° from the normal to the ab plane": 1.2}, "electron_density_of_states_mass_mₑ": 0.8, "effective_density_of_conduction_states_at_300_K_per_cm3": 1.8e+19, "conduction_bottom_at": "Γ", "distance_to_the_next_conduction_band_eV": 0.06, "hole_mass_mₑ": 40, "hole_masses_by_direction_mₑ": {"at 5° from a": 19, "at 26° from [011]": "over 50", "at 12° from [01−1]": "over 50"}, "hole_density_of_states_mass_mₑ": 15, "effective_density_of_valence_states_at_300_K_per_cm3": 1.5e+21, "valence_top_at": "zone-boundary point k = (0, 0.5, 0)", "distance_to_the_next_valence_band_eV": 0.0}, "structure": {"cell": {"a": 4.984, "b": 7.875, "c": 16.021, "alpha": 84.84, "beta": 84.57, "gamma": 80.96}, "sites": [["Cs", "2i", 0.1699, 0.2461, 0.4877], ["Cs", "2i", 0.2268, 0.2026, 0.9699], ["Ge", "2i", 0.0528, 0.431, 0.2415], ["P", "2i", 0.1644, 0.9136, 0.6955], ["P", "2i", 0.1854, 0.811, 0.2142], ["P", "2i", 0.3866, 0.7246, 0.847], ["P", "2i", 0.4884, 0.5823, 0.3349], ["O", "2i", 0.0118, 0.1037, 0.7111], ["O", "2i", 0.0524, 0.2051, 0.29], ["O", "2i", 0.0568, 0.6574, 0.1936], ["O", "2i", 0.2034, 0.4841, 0.6714], ["O", "2i", 0.2248, 0.5831, 0.8271], ["O", "2i", 0.2383, 0.9324, 0.1419], ["O", "2i", 0.2941, 0.8029, 0.9272], ["O", "2i", 0.3101, 0.9221, 0.6114], ["O", "2i", 0.3082, 0.3495, 0.1558], ["O", "2i", 0.3326, 0.4426, 0.3099], ["O", "2i", 0.3586, 0.8715, 0.7695], ["O", "2i", 0.3886, 0.6485, 0.4173], ["O", "2i", 0.4525, 0.7368, 0.2599]], "relaxed_in": "r²SCAN", "starting_structure": "a calculated one from the Materials Project"}, "ground_state": {"method": "r²SCAN", "program": "dft", "energy_above_hull_meV_per_atom": 0, "magnetic_order": "none"}, "notes_on_the_results": {"notes": ["Holes, whose edge lies at the zone-boundary point k = (0, 0.5, 0): 19.4 mₑ at 5° from a, 52 at 26° from [011] and 200 at 12° from [01−1], with a harmonic mean of 39.5. Their density-of-states mass, with all bands and valleys, is 15.2 mₑ. At the edge's own wavevector, the next band lies 0.02 eV lower. Among the states within 0.1 eV of the edge, that vertical distance falls to zero.", "A check of the slopes at some points suggests that the interpolation makes the holes about 8% too heavy."]}, "run_times": {"this_property": ["r²SCAN single point with band energies, 5 runs (40 atoms, 18 k-points): from 24 s (bands at 51 k-points) to 2.2 min (bands at 320 k-points) on 16 vCPUs (AMD EPYC), summing to 7.0 min.", "BoltzTraP2, band interpolation and Boltzmann transport (40 atoms, 11 bands, 370 irreducible k-points): 8 s on 4 vCPUs (AMD EPYC).", "Together these used 1.9 vCPU-hours."]}}